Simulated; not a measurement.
{"formula": "Sr2Zn3AlGe4", "space_group": "P-4m2", "property": "orbital make-up of the electronic states", "method": {"name": "r²SCAN, with Löwdin's projections of the states", "program": "our DFT code", "known_error": "In our tests on 61 crystals, our DFT code and VASP agreed within 0.05 eV on a centre and 1 point on a share nine times in ten, but another choice of orbitals often changes a share by 10 to 60% of itself, and typically moves a centre by 0.1 eV, or by 0.3 for an early metal's d and 0.7 for a metal's p."}, "notes": ["Our DFT code projects the states on free atoms' orbitals, made orthogonal by Löwdin's method, and our own script averages over energy, so counts and shares are approximate.", "A shell's centre is the mean energy of the middle 80% of its filled states, over all its element's atoms, and its marks are the means around their 10% and 90% points. Its count includes its share of the bonds, so a formally empty shell has one too.", "In our tests against measurement (in arXiv:1505.05245 and arXiv:2007.11150), r²SCAN put the d states of Zn and Cd 1.6 to 3.2 eV too high.", "Energies are from the Fermi level, and states are counted down to −17 eV. A shell may have gaps between its marks, so its centre is a mean and needn't be a level. Weight in a distant band can pull a mark far out, and the centre too.", "Densities of states are of both spins, and are converged to about 5%, except beside narrow peaks and in dips. Those at the Fermi level are averaged over about 0.1 eV, so beside a steep edge they take in its tail.", "The rest of the states lies in shells that aren't named, such as most elements' outer s, or in no orbital, as between the atoms. Most metals' empty p shells aren't projected on, so their neighbours' counts and shares take in part of that weight.", "The empty d shell of Sr is projected on for the shares, and not for the counts.", "The d shell of Sr is wide enough to take in part of the neighbours' states, so its weight at the Fermi level can be too high."], "structure": {"cell": {"a": 4.426, "c": 10.496}, "sites": [["Sr", "2g", 0, 0.5, 0.2576], ["Zn", "1a", 0, 0, 0], ["Zn", "2g", 0, 0.5, 0.6279], ["Al", "1b", 0.5, 0.5, 0], ["Ge", "1c", 0.5, 0.5, 0.5], ["Ge", "1d", 0, 0, 0.5], ["Ge", "2g", 0, 0.5, 0.8664]], "relaxed_in": "r²SCAN", "starting_structure": "a calculated one from the Alexandria database"}, "values": {"filled_shells": {"Zn 3d": {"electrons_per_atom": 10.0, "centre_eV": -7.92, "lower_mark_eV": -8.2, "upper_mark_eV": -7.6}, "Al 3p": {"electrons_per_atom": 2.1, "centre_eV": -4.93, "lower_mark_eV": -10.0, "upper_mark_eV": -1.7}, "Ge 4s": {"electrons_per_atom": 1.6, "centre_eV": -8.75, "lower_mark_eV": -10.9, "upper_mark_eV": -3.6}, "Ge 4p": {"electrons_per_atom": 3.7, "centre_eV": -3.12, "lower_mark_eV": -6.8, "upper_mark_eV": -0.9}}, "states_at_the_fermi_level_per_eV_per_atom": 0.15, "mean_states_per_eV_per_atom_in_ranges_from_the_fermi_level": {"−1.5 to 0 eV": 0.27, "−0.3 to 0 eV": 0.21, "0 to 0.3 eV": 0.13, "0 to 1.5 eV": 0.32}, "shares_at_the_fermi_level_percent": {"Ge 4p": 46, "Sr 4d": 15, "Ge 4s": 9, "Al 3p": 8, "Zn 3d": 1, "the rest": 21}, "states_at_the_fermi_level_per_eV_per_atom_of_its_element": {"Sr 4d": 0.11, "Zn 3d": 0.007, "Al 3p": 0.12, "Ge 4s": 0.035, "Ge 4p": 0.18}}, "ground_state": {"method": "r²SCAN", "program": "our DFT code", "energy_above_hull_meV_per_atom": 27, "magnetic_order": "none"}, "notes_on_the_results": {"notes": ["Within 1.5 eV of the Fermi level the density of states, per eV and atom and averaged over about 0.1 eV, is highest (0.56) at +1.45 eV. Within 1.5 eV of the Fermi level it is lowest (0.12) at +0.15 eV."]}, "run_times": {"this_property": ["Our DFT code, r²SCAN single point with density of states, 2 runs (10 atoms, 256 k-points, 1,575-point k-mesh for the density of states): 18 to 30 s each on 16 vCPUs (AMD EPYC).", "Of these, the runs added for the analysis of the shells (methods run: r²SCAN) used 8.0 vCPU-minutes.", "Of these, the runs added for the analysis of the Fermi level (methods run: r²SCAN) used 4.8 vCPU-minutes.", "A calculation may also rest on runs that weren't added for it."]}}